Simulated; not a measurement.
{"formula": "CaAgSb", "space_group": "P-62m", "property": "plasma frequency and Fermi velocity", "method": {"name": "r²SCAN", "program": "The DFT code and BoltzTraP2 26.3.1", "known_error": "In our tests on 28 metals, its plasma frequencies missed the measured ones by 13% in the median and were mostly too high, most of all in the magnets Fe and FeSn, at 1.7 and 2.6 times the measured."}, "notes": ["The remaining notes are on the crystal's structure and ground state.", "The ground state's two gaps alone don't show whether spin–orbit coupling has inverted the bands."], "caution": "Some of these results are doubtful; see the notes after them.", "values": {"plasma_frequency_eV": null, "rms_fermi_velocity_1e5_m_per_s": null, "resistivity_times_mean_free_path_1e-16_ohm_m2": null}, "structure": {"cell": {"a": 7.529, "c": 4.547}, "sites": [["Ca", "3f", 0.42, 0, 0], ["Ag", "3g", 0.7532, 0, 0.5], ["Sb", "1a", 0, 0, 0], ["Sb", "2d", "1/3", "2/3", 0.5]], "relaxed_in": "r²SCAN", "starting_structure": "a calculated one from the Open Quantum Materials Database"}, "ground_state": {"method": "r²SCAN", "program": "dft", "energy_above_hull_meV_per_atom": 0, "magnetic_order": "none"}, "notes_on_the_results": {"notes": ["The sums over the Fermi surface are at 300 K, without spin–orbit coupling. The plasma frequency is Drude's, unscreened. All electrons are taken to have one mean free path λ, which isn't calculated. Correlations that make electrons heavier are left out. The figures below failed a check, so they are only a guide, and aren't given as values.", "The plasma frequency is 0.16 eV in the ab plane and 0.29 along c, with a root mean square of 0.22. The root-mean-square velocity is 4.56 × 10⁵ m/s. On their own k-mesh, these sums have 0.002 states per eV and atom at the Fermi level.", "The resistivity times λ is 8400 × 10⁻¹⁶ Ω m² in the ab plane and 2900 along c, with a harmonic mean of 5100. A product of over 999 isn't given as a value, since it is only rough, and the k-mesh's noise can make it far too low.", "With under 0.02 states per eV and atom at the Fermi level the sums are unsure, since the k-meshes may miss or misjudge such small pockets of carriers. The valence and conduction bands overlap by next to nothing, if at all, so the number of carriers depends strongly on the temperature.", "A plasma frequency under 0.2 eV may be mostly the k-mesh's noise.", "A check of the slopes at some points suggests that the interpolation makes the plasma frequency about 4% too high.", "The remaining notes are on the crystal's structure and ground state.", "The ground state's bands, in r²SCAN, touch or overlap only slightly, and that functional can close a real gap."]}, "run_times": {"this_property": ["r²SCAN single point with band energies, 2 runs (9 atoms, 112 k-points): 36 s (bands at 42 k-points) and 61 s (bands at 96 k-points) on 4 vCPUs (Intel Xeon).", "r²SCAN single point with band energies, 18 runs (9 atoms, 112 k-points): from 7 s (bands at 209 k-points) to 83 s (bands at 1,281 k-points) on 16 vCPUs, summing to 11 min.", "BoltzTraP2, band interpolation and Boltzmann transport, 5 runs (9 atoms, 2 bands): from 2 s (96 irreducible k-points) to 19 s (1,281 irreducible k-points) on 4 vCPUs (Intel Xeon), summing to 33 s.", "BoltzTraP2, band interpolation and Boltzmann transport, 2 runs (9 atoms, 2 bands): 87 s (3,480 irreducible k-points) and 8.7 min (9,225 irreducible k-points) on 32 vCPUs (AMD EPYC).", "Together these used 8.5 vCPU-hours."]}}